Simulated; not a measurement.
{"formula": "Mn3FePt12", "space_group": "P4/mmm", "property": "magnetic moments under pressure", "method": {"name": "r²SCAN, from cells of slightly less and more volume with the shape and atoms relaxed, at 0 K", "program": "dft", "known_error": "In our tests of r²SCAN on three strongly magnetic metals, the net moment's fall with pressure was within 12% of the measured one in two of them, but three times too small in YFe₂, and in 29 crystals whose d ln m/d ln V was 1 or more, another meta-GGA found no magnetic order in half, and typically differed by a factor of two in the rest."}, "notes": ["The values leave out spin–orbit coupling.", "The remaining notes are on the crystal's structure and ground state.", "r²SCAN puts the magnetic metals Cr, Fe and Co too low in energy beside many of their compounds, so one that has been made can seem unstable, most of all where that element is among its competing phases.", "r²SCAN can give a metal moments that are too large, or that the real one lacks, and can choose the wrong order."], "values": {"log_moment_slope_with_log_volume": 0.43, "hydrostatic_bulk_modulus_GPa": 232}, "structure": {"cell": {"a": 3.904, "c": 15.626}, "sites": [["Mn", "1a", 0, 0, 0], ["Mn", "2g", 0, 0, 0.2498], ["Fe", "1b", 0, 0, 0.5], ["Pt", "1c", 0.5, 0.5, 0], ["Pt", "1d", 0.5, 0.5, 0.5], ["Pt", "2h", 0.5, 0.5, 0.2512], ["Pt", "4i", 0, 0.5, 0.1253], ["Pt", "4i", 0, 0.5, 0.3773]], "relaxed_in": "r²SCAN", "starting_structure": "a calculated one from the Alexandria database"}, "ground_state": {"method": "r²SCAN", "program": "dft", "energy_above_hull_meV_per_atom": 2, "magnetic_order": "ferromagnetic"}, "notes_on_the_results": {"notes": ["With 2% less and more volume (steps of 0.02 in ln V), and the shape and atoms relaxed, in the same magnetic order, the pressure changes by +4.89 and −4.40 GPa, which is a bulk modulus of 232 GPa. Each 1% of volume changes a by 0.34% and c by 0.33%.", "The integral of the spin density's size, which is 1.26 μB per atom, changes by −0.85% when squeezed and by +0.87% when stretched, so d ln m/d ln V is 0.43. The net moment changes by −0.151 and +0.152 μB per formula unit."]}, "run_times": {"this_property": ["r²SCAN relaxation in a fixed cell, 5 runs (16 atoms, 392 k-points, spin-polarised): from 24 s (3 steps) to 69 s (2 steps) on 16 vCPUs, summing to 4.2 min."]}}